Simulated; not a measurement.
{"formula": "Sr2ZnSbAs", "space_group": "Cmc2_1", "property": "orbital make-up of the electronic states", "method": {"name": "r²SCAN+rVV10, with Löwdin's projections of the states", "program": "our DFT code", "known_error": "In our tests on 61 crystals, our DFT code and VASP agreed within 0.05 eV on a centre and 1 point on a share nine times in ten, but another choice of orbitals often changes a share by 10 to 60% of itself, and typically moves a centre by 0.1 eV, or by 0.3 for an early metal's d and 0.7 for a metal's p."}, "notes": ["Our DFT code projects the states on free atoms' orbitals, made orthogonal by Löwdin's method, and our own script averages over energy, so counts and shares are approximate.", "A shell's centre is the mean energy of the middle 80% of its filled states, over all its element's atoms, and its marks are the means around their 10% and 90% points. Its count includes its share of the bonds, so a formally empty shell has one too.", "In our tests against measurement (in arXiv:1505.05245 and arXiv:2007.11150), r²SCAN put the d states of Zn and Cd 1.6 to 3.2 eV too high.", "Energies are from the valence-band top, and states are counted down to −17 eV. A shell may have gaps between its marks, so its centre is a mean and needn't be a level. Weight in a distant band can pull a mark far out, and the centre too.", "The shares of the highest filled and the lowest empty state are means over any states that are degenerate with them. Those within 0.3 eV can differ, since a flatter band nearby can outweigh that state.", "The rest of the states lies in shells that aren't named, such as most elements' outer s, or in no orbital, as between the atoms. Most metals' empty p shells aren't projected on, so their neighbours' counts and shares take in part of that weight.", "The empty d shell of Sr is projected on for the shares, and not for the counts.", "The d shell of Sr is wide enough to take in part of the neighbours' states, so its weight in the filled states can be too high.", "These states are calculated without spin–orbit coupling, which would split Sb 5p."], "caution": "The crystal's structure or ground state is in some doubt; see the notes after the results.", "values": {"filled_shells": {"Zn 3d": {"electrons_per_atom": 10.0, "centre_eV": -7.49, "lower_mark_eV": -7.6, "upper_mark_eV": -7.3}, "Sb 5s": {"electrons_per_atom": 1.8, "centre_eV": -9.22, "lower_mark_eV": -9.7, "upper_mark_eV": -5.9}, "Sb 5p": {"electrons_per_atom": 4.8, "centre_eV": -2.09, "lower_mark_eV": -4.2, "upper_mark_eV": -1.1}, "As 4s": {"electrons_per_atom": 1.8, "centre_eV": -10.28, "lower_mark_eV": -10.6, "upper_mark_eV": -7.7}, "As 4p": {"electrons_per_atom": 4.9, "centre_eV": -1.88, "lower_mark_eV": -3.6, "upper_mark_eV": -1.0}}, "shares_within_0.3_eV_of_the_valence_band_top_percent": {"As 4p": 48, "Sb 5p": 40, "Sr 4d": 7, "Zn 3d": 2, "the rest": 3}, "shares_within_0.3_eV_of_the_conduction_band_bottom_percent": {"Sr 4d": 70, "As 4p": 4, "Sb 5p": 2, "the rest": 23}, "shares_of_the_highest_filled_state_percent": {"As 4p": 52, "Sb 5p": 43, "Zn 3d": 2, "Sr 4d": 1, "the rest": 3}, "shares_of_the_lowest_empty_state_percent": {"Sr 4d": 72, "As 4p": 5, "the rest": 22}}, "structure": {"cell": {"a": 4.412, "b": 18.491, "c": 7.268}, "sites": [["Sr", "4a", 0, 0.0122, 0], ["Sr", "4a", 0, 0.1946, 0.2496], ["Zn", "4a", 0, 0.3747, 0.0809], ["Sb", "4a", 0, 0.1657, 0.7494], ["As", "4a", 0, 0.428, 0.7753]], "relaxed_in": "r²SCAN+rVV10", "starting_structure": "a calculated one, made by putting other elements into a structure from the Materials Project or the Crystallography Open Database and relaxing it with the learned potential PET-OMat"}, "ground_state": {"method": "r²SCAN+rVV10", "program": "our DFT code", "energy_above_hull_meV_per_atom": 2, "magnetic_order": "none"}, "notes_on_the_results": {"notes": ["The remaining notes are on the crystal's structure and ground state.", "In r²SCAN+rVV10, a gap as narrow as this crystal's is often half the real one, or less."]}, "run_times": {"this_property": ["Our DFT code, r²SCAN+rVV10 single point with density of states, 2 runs (10 atoms, 196 k-points, 1,352-point k-mesh for the density of states): 72 to 87 s each on 16 vCPUs (AMD EPYC).", "Of these, the runs added for the analysis of the shells (methods run: r²SCAN+rVV10) used 19 vCPU-minutes.", "Of these, the runs added for the analysis of the band edges (methods run: r²SCAN+rVV10) used 23 vCPU-minutes.", "A calculation may also rest on runs that weren't added for it."]}}